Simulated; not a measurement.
{"formula": "Pd6ZnSb2", "space_group": "P-62m", "property": "plasma frequency and Fermi velocity", "method": {"name": "r²SCAN", "program": "The DFT code and BoltzTraP2 26.3.1", "known_error": "In our tests on 28 metals, its plasma frequencies missed the measured ones by 13% in the median and were mostly too high, most of all in the magnets Fe and FeSn, at 1.7 and 2.6 times the measured."}, "notes": ["BoltzTraP2 interpolated the bands from 294 irreducible k-points. The sums over the Fermi surface are at 300 K, without spin–orbit coupling. The plasma frequency is Drude's, unscreened. All electrons are taken to have one mean free path λ, which isn't calculated. Correlations that make electrons heavier are left out."], "values": {"plasma_frequency_eV": 4.29, "rms_fermi_velocity_1e5_m_per_s": 6.24, "resistivity_times_mean_free_path_1e-16_ohm_m2": 17.5, "lowest_plasma_frequency_eV": 4.18, "highest_plasma_frequency_eV": 4.51, "resistivity_times_mean_free_path_along_best_axis_1e-16_ohm_m2": 14.8, "resistivity_times_mean_free_path_along_worst_axis_1e-16_ohm_m2": 19.2}, "structure": {"cell": {"a": 7.036, "c": 3.449}, "sites": [["Pd", "3f", 0.3824, 0, 0], ["Pd", "3g", 0.7352, 0, 0.5], ["Zn", "1a", 0, 0, 0], ["Sb", "2d", "1/3", "2/3", 0.5]], "relaxed_in": "r²SCAN", "starting_structure": "a calculated one from the Alexandria database"}, "ground_state": {"method": "r²SCAN", "program": "dft", "energy_above_hull_meV_per_atom": 25, "magnetic_order": "none"}, "notes_on_the_results": {"notes": ["The plasma frequency is 4.18 eV in the ab plane and 4.51 along c, with a root mean square of 4.29. On their own k-mesh, these sums have 0.30 states per eV and atom at the Fermi level.", "The resistivity times λ is 19.2 × 10⁻¹⁶ Ω m² in the ab plane and 14.8 along c, with a harmonic mean of 17.5."]}, "run_times": {"this_property": ["r²SCAN single point with band energies (9 atoms, 432 k-points, bands at 64 k-points): 29 s on 4 vCPUs (AMD EPYC).", "r²SCAN single point with band energies, 4 runs (9 atoms, 432 k-points): from 14 s (bands at 140 k-points) to 28 s (bands at 320 k-points) on 16 vCPUs (AMD EPYC), summing to 88 s.", "BoltzTraP2, band interpolation and Boltzmann transport, 3 runs (9 atoms, 4 bands): from 6 s (294 irreducible k-points) to 7 s (140 irreducible k-points) on 4 vCPUs (AMD EPYC), summing to 20 s.", "Together these used 27 vCPU-minutes."]}}